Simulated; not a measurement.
{"what": "the C 1s, Si 2p and O 1s XPS lines at a defect", "defect": "C in place of Si", "passivant": "H", "place": "3.8 Å into the Si from interface 1, Si(001) under SiO₂", "stack": "SiO₂ on Si(001)", "series": ["XPS lines: H beside an impurity on one Si site of Si (at Si102) in a stack of SiO₂ on Si(001), by the impurity"], "model": "The clean cell has 258 atoms and is 12.2 × 12.2 Å in the plane. It repeats 18 Å of Si and 12 Å of amorphous SiO₂, with no vacuum. In the plane the Si has r²SCAN's lattice constant (a = 5.444 Å). The film is one small, fully bonded network of about 2.3 g/cm³, which stands in for the glass. The channel's atoms with one, two and three bonds to O number 2, 6 and 2 at interface 1, and 4, 5 and 2 at interface 2. The cell is one of 48 networks that were annealed by switching bonds under a model of springs, with six H atoms on chosen sorts of site. The learned potential PET-MAD relaxed the lowest, and r²SCAN chose among eight for a low energy, a clean gap, a small field in the channel and a usual density. The cell was aged until 47 anneals and pushes with PET-MAD proposed nothing that r²SCAN put 0.01 eV lower. r²SCAN then relaxed its atoms and its period. A real interface has many local structures, and this is only one.", "method": "XPS binding energies by ΔSCF in VASP 6.6.1, with plane waves to 420 eV and PAW potentials, in the screened hybrid HSE06, the meta-GGA r²SCAN and the GGA PBEsol, each self-consistent. A binding energy is the total energy with one core electron taken from one atom, less the ground state's, with the atoms held. The valence electrons relax about the hole. The hole is spherical and has no spin, and the other core electrons are frozen, so there are no multiplets, spin–orbit splittings, satellites or widths. The structures were relaxed beforehand in our DFT code's HSE06. The runs have the one k-point (¼, ¼, ¼). The electron leaves the cell, and the hole's periodic images are removed by this study's own solution of Komsa and Pasquarello's model, with the layers' calculated optical permittivities. That leaves a lone hole at its nearest interface, with the thick layer on each side going on for ever, and with any layer of under 8.5 Å between them as it is. No layer has free carriers. The defect has the lowest form that a search found near its site, from starts that were built by rule or proposed by learned potentials. It's named as it was built, and its bonds show what it became. Only a few of the added and near atoms have a hole. Most near ones were picked for a bond to an added atom or for the largest change of their potential in our DFT code, so they aren't typical. Each charge has the spin that a search for lower electronic states found in our DFT code, and keeps it with the hole. Of the charges that stayed at the defect, those given are up to three that HSE06 has lowest as the Fermi level crosses the gap of Si, with the one at its top, and the neutral one of a bare O vacancy. None under −4 was tried, and those over +4 only for some impurities and added protons. The defect's own images are removed by that model too, with static permittivities, and its cell is lined up with the clean stack at the far atoms. The PAW files are C, H, O and Si_GW. VASP's warning from BRMIX comes once, as a charged cell's run starts from neutral atoms' densities, and is harmless there. Where mixing didn't settle, a run went on by direct minimisation, and any error from FEXCP is that first try's.", "known_errors": "Against measurements, this study's HSE06 values (r²SCAN's at metals) were off on average by 0.32 eV (28.4%) in 55 shifts of atoms at interfaces or defects (with the right sign in 50 of the 51 of 0.3 eV or more), 0.33 eV (12.1%) in 16 shifts between layers (with the right sign in 16 of the 16 of 0.3 eV or more) and 0.42 eV (42% of a typical shift of 1 eV) in 38 lines counted from another element's or from a metal's Fermi level. Our marks are 25% with nine right signs in ten for each of the first two groups, and 0.5 eV for the third. By those, the first misses. Without GeO₂'s values, whose miss led us to change Ge's PAW file, the first group was 0.29 eV (26.6%) off, and the first misses. 49 more measured values have no calculated one. A measured peak's assignment to a bonding is itself often inferred, and some were measured on another shell, as Ga's and Ge's 3d. Of the shifts in the first two groups, Si's 36 were 0.20 eV (10.8%) off; O's 12 were 0.50 eV (32.1%) off. As a test of the frozen core, HSE06's shifts between gas molecules were set against all-electron ΔSCF in PySCF: C 1s was, on average over 6 shifts, 0.09 eV (2%) off, mostly too large; Si 2p was, on average over 5 shifts, 0.26 eV (12%) too large; O 1s was, on average over 15 shifts, 0.02 eV (1%) off. In r²SCAN, a cell of twice the area moved six shifts in three clean stacks by up to 0.04 eV (4% of a shift of 1 eV), and a 4 × 4 mesh of k-points by up to 0.01. A shift between two layers includes this model's interface dipole. Its error can only be judged from the band offsets, which have the functional's own error too. In our DFT code's HSE06 its barrier for holes from Si into amorphous SiO₂, as a mean over its interfaces, is 0.74 eV (17%) under the median of 4 laboratories' measurements. Over this study's defects the size checks average 0.02, 0.03 and 0.07 eV at charges 0, ±1 and ±2 (about 9, 3 and 6% of the initial-state changes), though far-reaching forms have none. At ±3 and ±4, where few have one, the correction for the defect's images averages 0.4 eV (25%). No higher charge has one, so those are the least sure. ", "notes": ["An unpaired electron splits the lines of the atoms that it lies on, and the values are of the mean.", "No value is given where it wasn't run, as r²SCAN's hole had drawn electrons into an empty level. That is so in HSE06 for Si114 in charge 0.", "No value is given where the hole pulls an empty level under the filled ones, and draws electrons into it, which sudden photoemission need not do. That is so in r²SCAN and PBEsol for Si114 in charge 0."], "conventions": "A shift is positive where the binding energy is higher, and counts from a layer's mean line in the clean stack: Si 2p from that of the Si and O 1s from that of the amorphous SiO₂. A mean line is that of the layer's regular inner atoms, with their mean initial state and the mean screening of up to three of them. A shift's initial-state part is that of the core's Kohn–Sham level in the ground state, and its final-state part is the rest, which comes from how the hole is screened. Each binding energy is calculated as a difference from the same line in a gas, and put on an absolute scale by the measured C 1s at 290.91 eV in CH₄ (as given in Huang, J. Chem. Theory Comput., 20, 7990, 2024), Si 2p at 107.3 eV in SiH₄ (as given in Ozaki, arXiv:1607.05544, 2016) and O 1s at 539.9 eV in H₂O (as given in Huang, J. Chem. Theory Comput., 20, 7990, 2024). A shift uses no measured value. The valence edge of Si is its bulk's, at the layer's middle in the clean stack, in each functional's own bands, and a crystal's includes spin–orbit coupling. Its distance from this cell's last filled level is our DFT code's, with r²SCAN's for PBEsol. A measurement from the Fermi level is higher by that level's height over the edge. An IAO charge is an atom's charge in our DFT code's intrinsic atomic orbitals, in HSE06, without the hole. Atoms keep their numbers in the clean stack. A depth counts from the plane that divides two layers, which an interface's own atoms can lie on either side of. Both interfaces are Si(001) under SiO₂. Added atoms follow the last. A change is an atom's binding energy with the defect, less its own in the clean stack. Places in Å count from the defect's centre, with z across the layers.", "mean_lines_of_the_clean_stack": [{"line": "Si 2p", "layer": "Si", "inner_atoms": 90, "of_which_a_hole_counts_in_the_mean": 1, "shift_eV": "the zero", "Si 2p binding energy from the valence edge of Si, eV": {"HSE06": 99.15, "r²SCAN": 99.29, "PBEsol": 99.62}, "standard_deviation_of_their_initial_state_shifts_in_PBEsol_eV": 0.07, "slope_of_the_layer's_initial_state_shifts_along_z_in_PBEsol_eV_per_nm": 0.03, "part of the line that is screening by the other layers, in the continuum model, eV": 0.02}, {"line": "Si 2p", "layer": "amorphous SiO₂", "inner_atoms": 23, "of_which_a_hole_counts_in_the_mean": 3, "shift_eV": {"HSE06": 4.09, "r²SCAN": 4.21, "PBEsol": 3.82}, "Si 2p binding energy from the valence edge of Si, eV": {"HSE06": 103.24, "r²SCAN": 103.5, "PBEsol": 103.43}, "standard_deviation_of_their_initial_state_shifts_in_PBEsol_eV": 0.13, "slope_of_the_layer's_initial_state_shifts_along_z_in_PBEsol_eV_per_nm": 0.11, "part of the line that is screening by the other layers, in the continuum model, eV": -0.22}, {"line": "O 1s", "layer": "amorphous SiO₂", "inner_atoms": 42, "of_which_a_hole_counts_in_the_mean": 3, "shift_eV": "the zero", "O 1s binding energy from the valence edge of Si, eV": {"HSE06": 532.3, "r²SCAN": 532.63, "PBEsol": 532.79}, "standard_deviation_of_their_initial_state_shifts_in_PBEsol_eV": 0.1, "slope_of_the_layer's_initial_state_shifts_along_z_in_PBEsol_eV_per_nm": 0.11, "part of the line that is screening by the other layers, in the continuum model, eV": -0.22}], "the_same_atoms_in_the_clean_stack": [{"atom": "Si114", "place": "2.3 Å into the Si from interface 1", "bonds_angstrom": {"Si121": 2.324, "Si104": 2.358, "Si102": 2.38, "Si125": 2.388}, "iao_charge": -0.07, "Si 2p shift, eV": {"HSE06": 0.06, "r²SCAN": 0.05, "PBEsol": 0.04}, "parts_of_PBEsol's_shift_eV": {"initial_state": -0.05, "final_state": 0.09}}, {"atom": "O189", "place": "0.3 Å into the Si from interface 1", "bonds_angstrom": {"Si158": 1.612, "Si121": 1.626}, "bond_angles_degrees": [137], "iao_charge": -0.93, "O 1s shift, eV": {"HSE06": -0.99, "r²SCAN": -1.0, "PBEsol": -0.99}, "parts_of_PBEsol's_shift_eV": {"initial_state": -0.05, "final_state": -0.94}}], "with_the_defect": [{"charge": "0", "net_spin_moment_mu_B": 1, "hirshfeld_spins_in_dft's_HSE06": {"Si114": 0.54}, "Fermi levels at which our DFT code's HSE06 has it lowest of the charges that stayed at the defect, in eV over the valence edge of Si where that layer comes nearest, in a gap of 1.13 eV": [0.0], "place": "3.7 Å into the Si from interface 1", "new_bonds_angstrom": {"Si91–C259": 1.95, "Si94–C259": 1.96, "Si111–C259": 1.95, "C259–H260": 1.11}, "atoms_with_a_hole": [{"atom": "C259", "which": "added", "place": "4.0 Å into the Si from interface 1", "bonds_angstrom": {"H260": 1.111, "Si91": 1.945, "Si111": 1.955, "Si94": 1.964}, "iao_charge": -0.83, "C 1s binding energy from the valence edge of Si, eV": {"HSE06": 283.35, "r²SCAN": 283.48, "PBEsol": 283.77}}, {"atom": "Si114", "which": "2.9 Å from the defect's centre", "place": "2.0 Å into the Si from interface 1", "bonds_angstrom": {"Si104": 2.3, "Si121": 2.304, "Si125": 2.344}, "bond_angles_degrees": [112, 119, 122], "iao_charge": -0.12}, {"atom": "O189", "which": "3.8 Å from the defect's centre", "place": "0.3 Å into the Si from interface 1", "bonds_angstrom": {"Si158": 1.61, "Si121": 1.622}, "bond_angles_degrees": [138], "iao_charge": -0.93, "O 1s shift, eV": {"HSE06": -1.0, "r²SCAN": -1.03}, "parts_of_PBEsol's_shift_eV": {"initial_state": -0.11, "final_state": -0.91}, "change_eV": {"HSE06": -0.02, "r²SCAN": -0.02, "PBEsol": -0.04}, "parts_of_PBEsol's_change_eV": {"initial_state": -0.06, "final_state": 0.02}}], "near_atoms_angstrom": {"C259": [-0.14, 0.43, -0.32], "H260": [0.14, -0.43, 0.32], "Si91": [-1.61, -0.27, -1.39], "Si111": [-0.61, 1.83, 0.96], "Si94": [1.51, 0.78, -1.33], "Si114": [1.01, -2.13, 1.7], "Si109": [-3.45, -0.1], "Si81": [-2.19, -2.71], "Si85": [2.35, -1.05, -2.65], "Si122": [1.09, 2.61, 2.41], "Si105": [3.5, 1.33, -0.09], "O189": [-1.17, -0.98, 3.45], "Si121": [-2.43, 2.74], "Si130": [-2.54, 1.78, 2.43], "Si104": [1.38, -3.7, 0.05], "Si90": [-2.45, 1.4, -2.81], "Si101": [-1.26, 3.78, -0.22], "Si82": [1.17, 2.58, -2.81], "Si125": [2.78, -1.17, 2.9]}, "PBEsol's initial-state changes of the near atoms' lines, with no hole, eV": {"Si91 2p": 0.32, "Si111 2p": 0.32, "Si94 2p": 0.42, "Si114 2p": -0.02, "Si109 2p": 0.03, "Si81 2p": 0.05, "Si85 2p": 0.08, "Si122 2p": 0.01, "Si105 2p": 0.1, "O189 1s": -0.06, "Si121 2p": -0.03, "Si130 2p": -0.04, "Si104 2p": -0.02, "Si90 2p": -0.09, "Si101 2p": -0.06, "Si82 2p": -0.04, "Si125 2p": 0.0}}, {"charge": "−1", "net_spin_moment_mu_B": 0, "place": "3.8 Å into the Si from interface 1", "new_bonds_angstrom": {"Si91–C259": 1.92, "Si94–C259": 1.95, "Si111–C259": 1.93, "C259–H260": 1.12}, "atoms_with_a_hole": [{"atom": "C259", "which": "added", "place": "4.1 Å into the Si from interface 1", "bonds_angstrom": {"H260": 1.118, "Si91": 1.921, "Si111": 1.933, "Si94": 1.946}, "iao_charge": -0.87, "C 1s binding energy from the valence edge of Si, eV": {"HSE06": 282.45, "r²SCAN": 282.61, "PBEsol": 283.01}}, {"atom": "Si114", "which": "2.7 Å from the defect's centre", "place": "2.2 Å into the Si from interface 1", "bonds_angstrom": {"Si121": 2.281, "Si104": 2.293, "Si125": 2.329}, "bond_angles_degrees": [106, 113, 116], "iao_charge": -0.41, "Si 2p shift, eV": {"HSE06": -1.65, "r²SCAN": -1.59, "PBEsol": -1.42}, "parts_of_PBEsol's_shift_eV": {"initial_state": -1.37, "final_state": -0.05}, "change_eV": {"HSE06": -1.71, "r²SCAN": -1.64, "PBEsol": -1.46}, "parts_of_PBEsol's_change_eV": {"initial_state": -1.32, "final_state": -0.14}}, {"atom": "O189", "which": "3.9 Å from the defect's centre", "place": "0.2 Å into the Si from interface 1", "bonds_angstrom": {"Si158": 1.594, "Si121": 1.629}, "bond_angles_degrees": [143], "iao_charge": -0.93, "O 1s shift, eV": {"HSE06": -1.65, "r²SCAN": -1.65, "PBEsol": -1.56}, "parts_of_PBEsol's_shift_eV": {"initial_state": -0.65, "final_state": -0.91}, "change_eV": {"HSE06": -0.66, "r²SCAN": -0.64, "PBEsol": -0.57}, "parts_of_PBEsol's_change_eV": {"initial_state": -0.61, "final_state": 0.04}}], "near_atoms_angstrom": {"C259": [-0.15, 0.43, -0.33], "H260": [0.15, -0.43, 0.33], "Si111": [-0.58, 1.77, 1.0], "Si94": [1.53, 0.71, -1.26], "Si91": [-1.59, -0.33, -1.35], "Si114": [1.01, -1.97, 1.6], "Si109": [-3.41, -1.1, -0.04], "Si81": [-1.09, -2.27, -2.62], "Si85": [2.37, -1.14, -2.56], "Si122": [2.5, 2.46], "Si105": [3.53, 1.21, -0.01], "Si121": [-0.87, -2.51, 2.77], "O189": [-1.11, -1.1, 3.57], "Si130": [-2.5, 1.69, 2.47], "Si82": [1.21, 2.5, -2.75], "Si101": [-1.23, 3.72, -0.15], "Si90": [-2.43, 1.33, -2.77], "Si104": [1.41, -3.75, 0.22], "Si125": [2.78, -1.33, 2.98]}, "PBEsol's initial-state changes of the near atoms' lines, with no hole, eV": {"Si111 2p": -0.06, "Si94 2p": 0.08, "Si91 2p": -0.05, "Si114 2p": -1.32, "Si109 2p": -0.29, "Si81 2p": -0.21, "Si85 2p": -0.18, "Si122 2p": -0.33, "Si105 2p": -0.19, "Si121 2p": -0.61, "O189 1s": -0.61, "Si130 2p": -0.35, "Si82 2p": -0.32, "Si101 2p": -0.36, "Si90 2p": -0.38, "Si104 2p": -0.52, "Si125 2p": -0.57}}], "agreement_of_the_functionals_on_the_changes": {"margin": 0.1, "all methods": {"on_each_atom's_sign": {"agree": 2, "disagree": 0, "too_close_to_tell": 1}, "on_each_pair's_order": {"agree": 3, "disagree": 0}}, "r²SCAN against HSE06": {"on_each_atom's_sign": {"agree": 2, "disagree": 0, "too_close_to_tell": 1}, "on_each_pair's_order": {"agree": 3, "disagree": 0}, "mean_difference": 0.03, "mean_absolute_difference_as_percent_of_the_mean_size": 3.8, "mean_absolute_difference_in_changes_between_atoms_as_percent_of_their_mean_size": 4.1}, "PBEsol against HSE06": {"on_each_atom's_sign": {"agree": 2, "disagree": 0, "too_close_to_tell": 1}, "on_each_pair's_order": {"agree": 3, "disagree": 0}, "mean_difference": 0.107, "mean_absolute_difference_as_percent_of_the_mean_size": 15.1, "mean_absolute_difference_in_changes_between_atoms_as_percent_of_their_mean_size": 16.0}}, "median minutes for one hole on 32 CPUs, with each functional starting from the last one's orbitals": {"PBEsol": 4.8, "r²SCAN": 6.0, "HSE06": 22.2}, "run_times": ["single points of the ground state in VASP, in PBEsol, then r²SCAN, then HSE06, 3 runs (258 to 259 atoms): 1,696 to 5,324 s each on 32 vCPUs (AMD EPYC, Intel Xeon).", "single points with a core hole in VASP, in PBEsol, then r²SCAN, then HSE06, 14 runs (258 to 259 atoms): 1,434 to 3,632 s each on 32 vCPUs (AMD EPYC, Intel Xeon).", "single points with a core hole in VASP, in PBEsol, then r²SCAN (259 atoms): 844 s on 32 vCPUs (AMD EPYC)."]}